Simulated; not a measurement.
{"formula": "C12H10N2O3", "space_group": "P-1", "property": "spin–orbit splittings at the band edges", "method": {"name": "r²SCAN with spin–orbit coupling", "program": "dft", "known_error": "In our tests on 11 semiconductors with no atom heavier than tellurium, r²SCAN's split-off energies were typically 5% under the measured ones (in Carrier and Wei, arXiv:cond-mat/0403409), while its gaps are usually too narrow, and its spin splittings have had only one test against measurement (Sakano et al., arXiv:1205.3005)."}, "notes": ["The bands, and so the gap, were made self-consistent with spin–orbit coupling, with no atom moved.", "The crystal has an inversion, which with time reversal keeps every level twofold, so no band's spins are split.", "Coordinates of k are in the reciprocal axes of the conventional cell.", "The remaining notes are on the crystal's structure and ground state.", "In a crystal of molecules, the gap in r²SCAN+rVV10 was typically 35 to 45% narrower than by G₀W₀ in our tests."], "values": {"r²SCAN_gap_without_the_coupling_eV": 2.15, "r²SCAN_gap_with_the_coupling_eV": 2.15, "valence_top_at": "zone-boundary point k = (0.5, 0, 0)", "conduction_bottom_at": "zone-boundary point k = (0.5, 0, 0)", "valence_spin_splitting_meV": 0, "valence_spin_splitting_coefficient_α_eV_Å": 0, "conduction_spin_splitting_meV": 0, "conduction_spin_splitting_coefficient_α_eV_Å": 0}, "structure": {"cell": {"a": 6.994, "b": 7.575, "c": 10.848, "alpha": 84.3, "beta": 82, "gamma": 62.74}, "sites": [["C", "2i", 0.2019, 0.4769, 0.2197], ["C", "2i", 0.2002, 0.3165, 0.2931], ["C", "2i", 0.2287, 0.0551, 0.7516], ["C", "2i", 0.2314, 0.6467, 0.0144], ["C", "2i", 0.2321, 0.4696, 0.09], ["C", "2i", 0.2314, 0.1456, 0.238], ["C", "2i", 0.2491, 0.0327, 0.6241], ["C", "2i", 0.2647, 0.2978, 0.0356], ["C", "2i", 0.2648, 0.1365, 0.1091], ["C", "2i", 0.2699, 0.7401, 0.8011], ["C", "2i", 0.281, 0.8524, 0.5845], ["C", "2i", 0.2958, 0.7028, 0.6731], ["H", "2i", 0.0762, 0.7792, 0.0295], ["H", "2i", 0.1757, 0.3265, 0.3933], ["H", "2i", 0.1832, 0.6071, 0.2639], ["H", "2i", 0.2069, 0.1934, 0.7858], ["H", "2i", 0.232, 0.0194, 0.295], ["H", "2i", 0.2451, 0.1524, 0.5595], ["H", "2i", 0.2922, 0.2903, 0.9351], ["H", "2i", 0.2906, 0.0046, 0.0641], ["H", "2i", 0.302, 0.8216, 0.4869], ["H", "2i", 0.357, 0.6815, 0.0383], ["O", "2i", 0.2732, 0.5998, 0.8852], ["O", "2i", 0.2771, 0.5119, 0.5287], ["O", "2i", 0.43, 0.3626, 0.695], ["N", "2i", 0.2344, 0.9152, 0.8379], ["N", "2i", 0.3363, 0.5135, 0.6303]], "relaxed_in": "r²SCAN+rVV10", "starting_structure": "a measured one from the Crystallography Open Database"}, "ground_state": {"method": "r²SCAN+rVV10", "program": "dft", "energy_above_hull_meV_per_atom": 359, "magnetic_order": "none"}, "notes_on_the_results": {"notes": ["Without the coupling, neither edge is a threefold level that lies clear of the other bands, so no split-off energy is given.", "The remaining notes are on the crystal's structure and ground state.", "Its volume ends 8% smaller than in the measured structure from which it began. The calculation leaves out thermal and zero-point expansion."]}, "run_times": {"this_property": ["r²SCAN single point, 2 runs (54 atoms): 18 s (24 k-points) and 27 s (80 k-points) on 16 vCPUs (Intel Xeon).", "r²SCAN single point with band energies, 2 runs (54 atoms, 24 k-points): 13 s (bands at 15 k-points) and 73 s (bands at 86 k-points) on 16 vCPUs (Intel Xeon).", "r²SCAN+SOC single point with band energies (54 atoms, 24 k-points, with a search for the band edges over many further k-points): 19 s on 16 vCPUs (AMD EPYC).", "Together these used 40 vCPU-minutes."]}}